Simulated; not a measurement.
{"formula": "NaCaYH6", "space_group": "P-6", "property": "elastic stiffness", "method": {"name": "r²SCAN, from the stresses under strains of about 1% with the atoms relaxed, at 0 K", "program": "dft", "known_error": "In our tests of r²SCAN on semiconductors and insulators without moments, the bulk modulus was typically 6% from the measured one (167 crystals), and the shear modulus 4%, mostly too high (57)."}, "notes": ["The constants are the independent ones, in Voigt's notation, with x along a and y in the plane of a and b.", "The first three moduli are a polycrystal's, as Hill's means of Reuss's and Voigt's bounds, and they give the sound speeds and the Debye temperature. The hydrostatic bulk modulus is a single crystal's, in the limit of zero pressure. The minimum conductivity is Cahill's estimate of what vibrations alone would carry in the same solid fully disordered, at high temperature, and isn't the crystal's.", "An elastically stable crystal can still have unstable vibrations.", "The remaining notes are on the crystal's structure and ground state.", "The gap in r²SCAN is typically 20 to 30% too narrow, by our tests."], "structure": {"cell": {"a": 5.812, "c": 3.482}, "sites": [["Na", "1a", 0, 0, 0], ["Ca", "1c", "1/3", "2/3", 0], ["Y", "1f", "2/3", "1/3", 0.5], ["H", "3j", 0.4246, 0.0983, 0], ["H", "3k", 0.0685, 0.6979, 0.5]], "relaxed_in": "r²SCAN", "starting_structure": "a calculated one, made by putting other elements into a structure from the Materials Project or the Crystallography Open Database and relaxing it with the learned potential PET-OMat"}, "values": {"bulk_modulus_GPa": 49.2, "shear_modulus_GPa": 37.7, "young_modulus_GPa": 90.1, "poisson_ratio": 0.19, "elastically_stable": true, "elastic_constants_GPa": {"C11": 89.2, "C12": 25.2, "C13": 21.9, "C33": 132, "C44": 39.4}, "density_g_per_cm3": 2.58, "hydrostatic_bulk_modulus_GPa": 48.6, "bulk_modulus_bounds_GPa": [48.6, 49.8], "shear_modulus_bounds_GPa": [37.2, 38.2], "universal_anisotropy_index": 0.17, "bulk_over_shear_modulus": 1.3, "young_moduli_along_x_y_z_GPa": [80.1, 80.1, 123], "linear_compressibilities_along_x_y_z_per_TPa": [7.78, 7.78, 5.01], "longitudinal_sound_speed_km_per_s": 6.21, "transverse_sound_speed_km_per_s": 3.83, "mean_sound_speed_km_per_s": 4.22, "debye_temperature_K": 560, "minimum_lattice_thermal_conductivity_W_per_m_K": 1.5}, "ground_state": {"method": "r²SCAN", "program": "dft", "energy_above_hull_meV_per_atom": 0, "magnetic_order": "none"}, "notes_on_the_results": {"notes": ["The remaining notes are on the crystal's structure and ground state.", "The crystal's relaxation began in space group P3 with 9 atoms in the primitive cell, and ended within 0.03 Å of the higher symmetry of space group P-6."]}, "run_times": {"this_property": ["r²SCAN relaxation in a fixed cell for the elastic constants, 5 runs (9 atoms, 225 k-points): from 3 s (1 step) to 15 s (4 steps) on 16 vCPUs (Intel Xeon), summing to 46 s."]}}